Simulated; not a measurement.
{"formula": "NiS2", "space_group": "Pa-3", "property": "a magnetic insulator's quasiparticle gap, and each spin's band edges", "method": {"name": "spin-polarised G₀W₀, starting from the crystal as relaxed in r²SCAN", "program": "VASP 6.6.1; our DFT code", "settings": {"start": "r²SCAN+U"}, "as_run": ["The shifts are those of like states in self-consistent r²SCAN+U, at the edges' k-points and others near them in energy. That run has a U of 4 eV, starts from the collinear filling of the d orbitals, and tries no other."], "by_quantity": ["band gap, least direct gap: G₀W₀ from r²SCAN+U", "band gap: G₀W₀ from r²SCAN+U with spin–orbit coupling"], "spin_orbit_shift_from": {"band gap": "r²SCAN+U"}, "in_general": "One step of many-body perturbation theory corrects each spin's band edges, in the ground state's magnetic order. Multiplets and phonons are left out, as is spin–orbit coupling unless named. Against 15 magnets' measured, mostly optical gaps, G₀W₀ from r²SCAN missed by 0.35 eV on average. From HSE06 it was near for Mn²⁺, and otherwise 0.8–1.8 eV too wide. In one more, nearly gapless in r²SCAN, both were far too narrow. VASP calculates every self-energy. Our own scripts extrapolate its results in mesh and basis, carry the basis's effect from state to state by a fit, interpolate between k-points, and add spin–orbit shifts from r²SCAN+U, or else PBEsol+U.", "caveats": ["In tests on several magnets, a second GW code with other pseudopotentials gave gaps up to 0.6 eV wider or narrower, which the stated numerical error doesn't cover."]}, "caution": "Some of these results are doubtful; see the notes after them.", "values": {"band_gap_by_G₀W₀_from_r²SCAN+U_in_eV": 2.4, "least_direct_gap_within_one_spin_by_G₀W₀_from_r²SCAN+U_in_eV": 2.47, "splitting_of_the_conduction_edge_between_the_spins_by_G₀W₀_from_r²SCAN+U_in_eV": 0, "splitting_of_the_valence_edge_between_the_spins_by_G₀W₀_from_r²SCAN+U_in_eV": 0, "edges_in_opposite_spins_by_G₀W₀_from_r²SCAN+U": false, "band_gap_of_the_r²SCAN+U_run_from_which_G₀W₀_starts_in_eV": 2.11, "margin_from_the_conduction_edge_up_to_the_lowest_empty_d_level_by_G₀W₀_from_r²SCAN+U_in_eV": 0, "band_gap_by_G₀W₀_from_r²SCAN+U_with_spin–orbit_coupling_in_eV": 2.4, "splitting_of_the_conduction_edge_between_the_spins_by_G₀W₀_from_r²SCAN+U_with_spin–orbit_coupling_in_eV": 0, "margin_from_the_conduction_edge_up_to_the_lowest_empty_d_level_by_G₀W₀_from_r²SCAN+U_with_spin–orbit_coupling_in_eV": 0}, "structure": {"cell": {"a": 5.695}, "sites": [["Ni", "4a", 0, 0, 0], ["S", "8c", 0.3953, 0.3953, 0.3953]], "relaxed_in": "r²SCAN", "starting_structure": "a measured one from the Crystallography Open Database"}, "notes_on_the_results": {"notes": ["G₀W₀ from r²SCAN+U, by VASP, on its structure and magnetic order from r²SCAN, with the screening's full dependence on frequency and without spin–orbit coupling or phonons. The start has a U of 3.5 eV on Ni, on which the result depends. G₀W₀'s self-energy takes that term's place.", "Band gap by G₀W₀: 2.40 eV, indirect. The least direct gap is 2.47 eV. That is in the zone of the magnetic cell, which is twice as large as the crystal's primitive cell and folds its bands.", "By their charge within the atoms' spheres, the states at the top are 50% S p and 17% Ni d, and those at the bottom 80% Ni d. In these runs r²SCAN+U's own gap is 2.11 eV. The electrons' permittivity ε∞, in the RPA on r²SCAN+U's orbitals, is 7.6 on the finest mesh. The quasiparticles' weights Z are 0.77 at the top and 0.67 at the bottom.", "Convergence: meshes of 1, 8 and 16 k-points, with the screening and the empty bands cut off at 100 eV, put the two edge states 3.05 eV apart. Extrapolating the mesh changes that by +0.01 eV, and extrapolating the basis by −0.65 eV. These steps are numerical, and only their sum is G₀W₀'s gap. The basis's effect was found on a coarse mesh, in the chemical cell with parallel spins, with cutoffs of up to 320 eV, and carried to these states by a fit on their orbitals. The gap's numerical error is about ±0.20 eV, mostly from the basis.", "With spin–orbit coupling and the spins along c, the gap is 2.40 eV. The shifts are those of like states in self-consistent r²SCAN+U, at the edges' k-points and others near them in energy. That run has a U of 4 eV, starts from the collinear filling of the d orbitals, and tries no other."], "on_the_method": {"caveats": ["Its least direct gap is in the zone of its magnetic cell, which is larger than the crystal's primitive cell and folds its bands, so an indirect gap can appear direct.", "The gap's numerical error is about ±0.20 eV, mostly from the basis."], "uncertainty_of_the_calculation": {"band gap": "0.2 eV"}}}, "run_times": {"this_calculation": ["Our DFT code, r²SCAN single point with band energies (24 atoms, 6×6×6 k-mesh, bands at 2 k-points, spin-polarised): 73 s on 16 vCPUs (AMD EPYC)."]}}